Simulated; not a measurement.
{"material": "amorphous Zn₀.₈Si₀.₂O₀.₇₃N₀.₃₁ on GaN", "family": "amorphous insulators on GaN and silicon carbide", "design": {"channel": "GaN", "host": "Zn", "guest": "Si", "share": 0.2, "nitrogen": 0.3}, "what": "one cell of amorphous Zn₀.₈Si₀.₂O₀.₇₃N₀.₃₁", "formula": "Zn56N22O51Si14", "method": "Quenched from the melt with the learned potential PET-MAD, which also gave the vibrations, and relaxed with its cell in r²SCAN (our DFT code). The gap with vibrations is from one snapshot, so its difference from the gap at rest is noisy. A gap is at Γ. It passes over one filled level for every 20 anions, and up to as many empty ones that are spread over fewer than ten atoms. The optical permittivity is from r²SCAN in VASP.", "check_against_measurements": {"summary": "Barriers for holes were compared with 18 photoemission values from three groups, mostly of simple oxides on GaN. A change of insulator within one group's values was 0.63 eV off, against 1.03 eV for predicting no change, but among the metal oxides alone it was hardly better than predicting no change. Barriers for electrons failed the same check (1.6 eV off, no better than no change), and oxynitrides, the interface's own dipole and the other properties are unchecked.", "properties": {"barrier for holes": {"bar": "missed, with an error in a change of 0.63 eV, where 0.5 was allowed and predicting no change gives 1.03", "least_change_taken_as_resolved": "0.65 eV"}}, "failed": {"barrier for electrons": "an error in a change of 1.63 eV, against a bar of 0.50 and 1.60 for predicting no change"}}, "known_limit": "Against 12 measured cases on GaN and SiC, ten of this method's conduction edges were within about 0.8 eV, as often high as low. MgO's was about 3 eV too low, and that of an oxide of Al and Ti 1.5 eV too high. So a change in the barrier for electrons between insulators was no better than predicting none.", "caveats": ["By our own rule, a cell is partly crystallised if its cations' strongest Bragg peak is over half a perfect crystal's. Glassy ones have 0.15 to 0.4 of it, and some lie between.", "The hybrid's gaps of these glasses can miss those of real films by about 2 eV either way. Silica's is 9.9 eV against a measured 8.9 (Afanas'ev and Stesmans, 2000), and MgO's barriers on GaN are 2.3 eV for holes and 0.1 for electrons, against a measured 1.2 and 2.8 (Supardan and colleagues, 2019)."], "quench_ps": 16.2, "partly_crystallised": false, "density_g_cm3": 4.488, "optical_permittivity_zz": 3.85, "gap_ev": {"r2scan": 1.577, "hse06": 2.598, "dielectric_dependent_pbe0": 3.405, "dielectric_dependent_pbe0_with_vibrations": 3.291}, "cations": {"Si": {"anions_around": 4.0, "median_bond_angstrom": 1.663}, "Zn": {"anions_around": 3.571, "median_bond_angstrom": 1.976}}, "largest_force_left_ev_angstrom": 0.023, "structure_from_learned_potential": {"lattice_angstrom": [[12.441, 0.0, 0.0], [0.0, 12.441, 0.0], [0.0, 0.0, 12.441]], "sites_fractional": [["O", 0.8174, 0.5876, 0.9441], ["N", 0.943, 0.3695, 0.5265], ["Zn", 0.835, 0.6066, 0.7901], ["Zn", 0.238, 0.3941, 0.2079], ["O", 0.7306, 0.1329, 0.7385], ["O", 0.025, 0.7834, 0.6847], ["Zn", 0.4589, 0.3441, 0.2272], ["Zn", 0.1333, 0.9769, 0.1551], ["O", 0.1102, 0.9481, 0.3645], ["Si", 0.6331, 0.964, 0.2792], ["O", 0.7928, 0.0447, 0.519], ["Zn", 0.3418, 0.6106, 0.2825], ["O", 0.4602, 0.328, 0.0722], ["Zn", 0.188, 0.8229, 0.6923], ["O", 0.1051, 0.3253, 0.8481], ["Zn", 0.6332, 0.2268, 0.3839], ["Zn", 0.7294, 0.3491, 0.2012], ["Zn", 0.0474, 0.083, 0.3885], ["Zn", 0.7979, 0.9071, 0.5932], ["O", 0.5721, 0.0775, 0.8875], ["O", 0.6484, 0.9297, 0.6559], ["Zn", 0.936, 0.8818, 0.2244], ["Zn", 0.2216, 0.6524, 0.8459], ["N", 0.7384, 0.2384, 0.0829], ["O", 0.8294, 0.7675, 0.5357], ["N", 0.2625, 0.9182, 0.0914], ["Si", 0.2258, 0.1816, 0.2195], ["O", 0.3134, 0.0915, 0.2455], ["Si", 0.0086, 0.4571, 0.2043], ["O", 0.1126, 0.435, 0.123], ["Si", 0.8154, 0.0508, 0.3882], ["O", 0.8625, 0.9334, 0.351], ["O", 0.1897, 0.1536, 0.7321], ["Zn", 0.1904, 0.5778, 0.0661], ["O", 0.5113, 0.2221, 0.2892], ["Zn", 0.4098, 0.5636, 0.9373], ["O", 0.4779, 0.6983, 0.3031], ["Si", 0.1832, 0.8707, 0.4398], ["O", 0.9864, 0.1915, 0.734], ["Zn", 0.6671, 0.0998, 0.6022], ["Zn", 0.6291, 0.8587, 0.0532], ["Zn", 0.3737, 0.4381, 0.4491], ["Zn", 0.4775, 0.6857, 0.4635], ["Zn", 0.0267, 0.448, 0.4238], ["Zn", 0.4788, 0.2879, 0.8043], ["N", 0.9368, 0.506, 0.7226], ["O", 0.4556, 0.9152, 0.5726], ["O", 0.3678, 0.0072, 0.8702], ["Zn", 0.9584, 0.5993, 0.0159], ["O", 0.4247, 0.1217, 0.0382], ["N", 0.3178, 0.876, 0.4082], ["Zn", 0.39, 0.9928, 0.1454], ["Zn", 0.0877, 0.6852, 0.3023], ["Zn", 0.9839, 0.0232, 0.979], ["Zn", 0.1111, 0.252, 0.0301], ["N", 0.6934, 0.079, 0.3279], ["O", 0.5812, 0.745, 0.5559], ["Zn", 0.801, 0.7803, 0.3789], ["Zn", 0.7198, 0.2669, 0.8126], ["N", 0.1256, 0.7462, 0.4493], ["N", 0.2533, 0.2533, 0.1026], ["Zn", 0.2499, 0.7855, 0.1475], ["Zn", 0.3288, 0.1382, 0.7995], ["Zn", 0.8629, 0.2953, 0.4039], ["Zn", 0.2767, 0.8993, 0.9383], ["Zn", 0.8132, 0.4455, 0.0169], ["Zn", 0.6262, 0.7143, 0.2489], ["O", 0.0274, 0.9083, 0.8666], ["O", 0.1997, 0.6455, 0.6794], ["O", 0.0834, 0.6673, 0.9734], ["O", 0.3641, 0.453, 0.2803], ["N", 0.9071, 0.5165, 0.136], ["Zn", 0.5839, 0.7302, 0.8416], ["O", 0.4961, 0.8064, 0.7468], ["Zn", 0.7815, 0.7455, 0.9635], ["O", 0.6704, 0.45, 0.0946], ["Zn", 0.7334, 0.4948, 0.3974], ["Zn", 0.6098, 0.3307, 0.0048], ["N", 0.2173, 0.6557, 0.2018], ["N", 0.3453, 0.268, 0.8924], ["N", 0.2182, 0.9249, 0.5738], ["Zn", 0.1741, 0.0658, 0.6085], ["O", 0.6541, 0.8495, 0.3375], ["Si", 0.4377, 0.1987, 0.5616], ["O", 0.1123, 0.1669, 0.5094], ["O", 0.2346, 0.8014, 0.8349], ["O", 0.6873, 0.6264, 0.7429], ["Zn", 0.9851, 0.7398, 0.5229], ["O", 0.9726, 0.3512, 0.2727], ["N", 0.6039, 0.3578, 0.8468], ["N", 0.372, 0.3105, 0.5194], ["O", 0.9337, 0.7354, 0.2786], ["O", 0.5662, 0.186, 0.5261], ["O", 0.4886, 0.9271, 0.0277], ["O", 0.8815, 0.9411, 0.7216], ["Zn", 0.8291, 0.6415, 0.1995], ["O", 0.9899, 0.5767, 0.5328], ["Zn", 0.9593, 0.2004, 0.2233], ["N", 0.9089, 0.1483, 0.3614], ["Zn", 0.0484, 0.8125, 0.9967], ["N", 0.0008, 0.9208, 0.095], ["Zn", 0.4263, 0.1115, 0.3512], ["Si", 0.9035, 0.4894, 0.5876], ["Zn", 0.2514, 0.3901, 0.8859], ["O", 0.6769, 0.9671, 0.1549], ["N", 0.8433, 0.3277, 0.9095], ["O", 0.499, 0.9766, 0.2757], ["O", 0.0925, 0.1306, 0.9224], ["Si", 0.3475, 0.9573, 0.5159], ["O", 0.679, 0.8488, 0.9014], ["O", 0.4372, 0.1843, 0.6924], ["O", 0.3529, 0.5925, 0.4587], ["O", 0.7812, 0.5214, 0.5514], ["N", 0.7263, 0.3506, 0.3536], ["Zn", 0.707, 0.1195, 0.1658], ["Zn", 0.9508, 0.3854, 0.8189], ["O", 0.733, 0.6334, 0.3373], ["Si", 0.4712, 0.0302, 0.9489], ["O", 0.8577, 0.1066, 0.9366], ["Zn", 0.2507, 0.2325, 0.4633], ["O", 0.216, 0.2724, 0.3141], ["Si", 0.954, 0.8466, 0.7781], ["Si", 0.0951, 0.197, 0.8112], ["Si", 0.5451, 0.8465, 0.6373], ["N", 0.3619, 0.0942, 0.4976], ["N", 0.5464, 0.6053, 0.9251], ["N", 0.7052, 0.7204, 0.111], ["Zn", 0.4272, 0.8433, 0.3129], ["Si", 0.85, 0.2241, 0.9997], ["Zn", 0.7186, 0.6636, 0.5947], ["N", 0.2658, 0.5336, 0.9333], ["Zn", 0.2272, 0.655, 0.5265], ["Zn", 0.6343, 0.5946, 0.0501], ["Zn", 0.6179, 0.5072, 0.8222], ["O", 0.8839, 0.755, 0.8384], ["Si", 0.37, 0.2436, 0.0246], ["Zn", 0.0553, 0.6038, 0.6926], ["O", 0.9609, 0.2329, 0.0734], ["Zn", 0.0061, 0.2472, 0.5882], ["Zn", 0.6637, 0.9798, 0.8142], ["Zn", 0.8721, 0.0875, 0.7771], ["O", 0.0628, 0.5273, 0.305], ["O", 0.1078, 0.1233, 0.2111]]}, "structure_after_r2scan": {"lattice_angstrom": [[12.573, 0.029, 0.117], [0.029, 12.321, -0.112], [0.117, -0.112, 12.371]], "sites_fractional": [["O", 0.8184, 0.5866, 0.944], ["N", 0.9413, 0.3665, 0.5246], ["Zn", 0.8341, 0.6068, 0.7897], ["Zn", 0.2352, 0.3995, 0.2081], ["O", 0.7317, 0.1291, 0.7409], ["O", 0.0253, 0.7813, 0.6822], ["Zn", 0.459, 0.3435, 0.2283], ["Zn", 0.1339, 0.9741, 0.1629], ["O", 0.111, 0.9476, 0.3642], ["Si", 0.6315, 0.9654, 0.2806], ["O", 0.7913, 0.0448, 0.5199], ["Zn", 0.343, 0.6111, 0.2835], ["O", 0.4589, 0.3293, 0.0725], ["Zn", 0.1869, 0.8228, 0.6936], ["O", 0.1064, 0.331, 0.8408], ["Zn", 0.6317, 0.2293, 0.3881], ["Zn", 0.7274, 0.3512, 0.2023], ["Zn", 0.0475, 0.085, 0.3874], ["Zn", 0.7957, 0.9074, 0.5939], ["O", 0.5667, 0.0814, 0.8866], ["O", 0.644, 0.9307, 0.6527], ["Zn", 0.9371, 0.8794, 0.2207], ["Zn", 0.2239, 0.6496, 0.8416], ["N", 0.7359, 0.2386, 0.0821], ["O", 0.8312, 0.767, 0.5347], ["N", 0.2644, 0.9175, 0.0962], ["Si", 0.2235, 0.1858, 0.225], ["O", 0.3116, 0.0969, 0.2527], ["Si", 0.0062, 0.4544, 0.2003], ["O", 0.1091, 0.4273, 0.1166], ["Si", 0.8138, 0.05, 0.3884], ["O", 0.8592, 0.9309, 0.3479], ["O", 0.1911, 0.1516, 0.7337], ["Zn", 0.1917, 0.5772, 0.0614], ["O", 0.5156, 0.2222, 0.2877], ["Zn", 0.4115, 0.5668, 0.9367], ["O", 0.4803, 0.6957, 0.301], ["Si", 0.1835, 0.8693, 0.4378], ["O", 0.9891, 0.1891, 0.7341], ["Zn", 0.6648, 0.0996, 0.6043], ["Zn", 0.6286, 0.8616, 0.0517], ["Zn", 0.3742, 0.438, 0.4487], ["Zn", 0.4824, 0.6839, 0.4609], ["Zn", 0.0266, 0.4374, 0.4166], ["Zn", 0.4823, 0.2829, 0.8098], ["N", 0.9375, 0.5066, 0.7214], ["O", 0.4524, 0.9054, 0.5683], ["O", 0.3677, 0.0042, 0.8712], ["Zn", 0.9583, 0.5981, 0.0123], ["O", 0.4211, 0.1215, 0.041], ["N", 0.3164, 0.876, 0.4034], ["Zn", 0.3882, 0.9954, 0.1491], ["Zn", 0.0874, 0.6826, 0.2994], ["Zn", 0.9877, 0.0261, 0.9808], ["Zn", 0.109, 0.259, 0.0376], ["N", 0.6931, 0.08, 0.3307], ["O", 0.5838, 0.7404, 0.5557], ["Zn", 0.7999, 0.7805, 0.3787], ["Zn", 0.7233, 0.2674, 0.816], ["N", 0.1264, 0.7443, 0.4462], ["N", 0.2529, 0.2552, 0.1076], ["Zn", 0.252, 0.7824, 0.1485], ["Zn", 0.327, 0.1353, 0.8016], ["Zn", 0.857, 0.2944, 0.4056], ["Zn", 0.2788, 0.8968, 0.9417], ["Zn", 0.8112, 0.4449, 0.0176], ["Zn", 0.6276, 0.7163, 0.2464], ["O", 0.0276, 0.9119, 0.8618], ["O", 0.1993, 0.6436, 0.6776], ["O", 0.0841, 0.6632, 0.9705], ["O", 0.3617, 0.4518, 0.2813], ["N", 0.9066, 0.515, 0.1337], ["Zn", 0.5864, 0.7351, 0.8422], ["O", 0.4961, 0.8062, 0.7474], ["Zn", 0.7837, 0.7489, 0.963], ["O", 0.6683, 0.4522, 0.0972], ["Zn", 0.7347, 0.4982, 0.398], ["Zn", 0.6088, 0.3304, 0.007], ["N", 0.2198, 0.6504, 0.2009], ["N", 0.3459, 0.2661, 0.8945], ["N", 0.2184, 0.9223, 0.5734], ["Zn", 0.1716, 0.0646, 0.6085], ["O", 0.6505, 0.8509, 0.3392], ["Si", 0.4372, 0.1982, 0.5646], ["O", 0.1134, 0.1659, 0.5101], ["O", 0.2282, 0.8016, 0.8376], ["O", 0.6884, 0.6286, 0.7453], ["Zn", 0.9855, 0.7377, 0.5184], ["O", 0.9698, 0.3501, 0.2715], ["N", 0.605, 0.3578, 0.8481], ["N", 0.3728, 0.3101, 0.5203], ["O", 0.9354, 0.7334, 0.2765], ["O", 0.5657, 0.1871, 0.5298], ["O", 0.4882, 0.9265, 0.0269], ["O", 0.8808, 0.9397, 0.72], ["Zn", 0.8293, 0.6424, 0.197], ["O", 0.9937, 0.5746, 0.53], ["Zn", 0.9557, 0.1962, 0.2235], ["N", 0.9077, 0.1462, 0.3622], ["Zn", 0.0536, 0.8128, 0.9885], ["N", 0.0062, 0.921, 0.0933], ["Zn", 0.4282, 0.1148, 0.3526], ["Si", 0.9064, 0.4899, 0.586], ["Zn", 0.2526, 0.3882, 0.8811], ["O", 0.6752, 0.969, 0.1552], ["N", 0.8455, 0.3252, 0.9094], ["O", 0.4988, 0.9786, 0.2761], ["O", 0.0918, 0.1388, 0.925], ["Si", 0.347, 0.9546, 0.5147], ["O", 0.6818, 0.8536, 0.8995], ["O", 0.4358, 0.1828, 0.695], ["O", 0.3562, 0.5943, 0.4582], ["O", 0.7861, 0.5239, 0.5502], ["N", 0.7237, 0.3524, 0.3556], ["Zn", 0.703, 0.1234, 0.1705], ["Zn", 0.9516, 0.3872, 0.8187], ["O", 0.7324, 0.6359, 0.3361], ["Si", 0.4688, 0.0297, 0.9493], ["O", 0.8585, 0.1026, 0.9371], ["Zn", 0.251, 0.233, 0.4659], ["O", 0.2091, 0.2795, 0.3199], ["Si", 0.9542, 0.8473, 0.7763], ["Si", 0.0957, 0.2, 0.811], ["Si", 0.5438, 0.8448, 0.636], ["N", 0.3645, 0.0923, 0.4999], ["N", 0.5466, 0.6116, 0.9282], ["N", 0.7092, 0.7245, 0.1093], ["Zn", 0.4291, 0.8424, 0.31], ["Si", 0.8489, 0.2221, 0.0005], ["Zn", 0.721, 0.6645, 0.5967], ["N", 0.2702, 0.5331, 0.9292], ["Zn", 0.2262, 0.6543, 0.5237], ["Zn", 0.6368, 0.5969, 0.0494], ["Zn", 0.6174, 0.5086, 0.8248], ["O", 0.8866, 0.7557, 0.8398], ["Si", 0.3681, 0.2449, 0.0273], ["Zn", 0.0544, 0.6063, 0.6912], ["O", 0.957, 0.2304, 0.0753], ["Zn", 0.0048, 0.2468, 0.5883], ["Zn", 0.6654, 0.9853, 0.8149], ["Zn", 0.8743, 0.0878, 0.7775], ["O", 0.0635, 0.5237, 0.3005], ["O", 0.1077, 0.125, 0.2162]]}, "run_times": ["r²SCAN and HSE06 on the channel's crystal in our DFT code (4 atoms): 11 s on 16 vCPUs (Intel Xeon).", "melt, quench and vibrations of the glass with PET-MAD, 6 runs (143 atoms): 1,059 to 3,430 s each on 4 vCPUs (AMD EPYC, Intel Xeon).", "r²SCAN relaxation of the glass in our DFT code, 6 runs (143 atoms): 361 to 1,495 s each on 16 vCPUs (Intel Xeon).", "levels of the glass in our DFT code, once with HSE06 and twice with dielectric-dependent PBE0, 6 runs (143 atoms): 1,026 to 1,611 s each on 16 vCPUs (Intel Xeon).", "melt and quench of the insulator on the channel with PET-MAD, 10 runs (329 atoms): 772 to 2,306 s each on 16 vCPUs (AMD EPYC, Intel Xeon).", "r²SCAN relaxation of the stack in our DFT code, 10 runs (419 atoms): 436 to 1,204 s each on 16 vCPUs (Intel Xeon)."]}